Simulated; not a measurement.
{"formula": "Hf3ZrO8", "space_group": "P1", "property": "point defect", "of": {"defect": "interstitial O"}, "method": {"name": "HSE06 supercell at one k-point, with the atoms held where r²SCAN left them after a search in PBEsol, and corrected for its size", "program": "VASP 6.6.1, with our DFT code for the band gap and the permittivities, and pydefect 0.10.1 for the correction", "known_error": "This sort of defect wasn't checked systematically, but donors' levels deeper than 0.1 eV were 0.3 eV from measured ones on average, and anion vacancies' 0.5 eV."}, "notes": ["Charges from +2 to −2 were calculated, in a supercell of 96 atoms whose images lie 10.5 Å apart. There, at one mean-value k-point, away from Γ, VASP relaxed 16 defect structures with PBEsol, and then, with r²SCAN, the best at each charge that the defect held. A relaxation stops, often at its first step in the second functional, once it is predicted to gain under 4 meV more in the first or 8 meV in the second, and that gain is counted. One that runs out of steps may have up to 50 meV left. The size correction (after Kumagai and Oba) uses a static permittivity of 20 to 25 by axis.", "Each charge's spin was chosen in PBEsol, at a k-point that splits degenerate levels, so a higher one may be the true one. Only its likeliest places were calculated, so a lower one may have been missed. Only the nearest neighbours are listed, so longer bonds may be left out.", "The remaining notes are on the crystal's structure and ground state.", "The gap in r²SCAN is typically 20 to 30% too narrow, by our tests."], "caution": "Some of these results are doubtful; see the notes after them.", "structure": {"cell": {"a": 5.041, "b": 5.069, "c": 5.256, "alpha": 90.09, "beta": 90.01, "gamma": 90.15}, "sites": [["Hf", "1a", 0, 0, 0], ["Hf", "1a", 0, 0.5007, 0.4353], ["Hf", "1a", 0.5346, 0.5004, 0.9356], ["Zr", "1a", 0.5329, 0.0008, 0.4989], ["O", "1a", 0.1954, 0.1417, 0.3358], ["O", "1a", 0.2008, 0.6429, 0.1035], ["O", "1a", 0.3369, 0.1406, 0.8374], ["O", "1a", 0.3373, 0.6371, 0.6027], ["O", "1a", 0.7301, 0.2514, 0.1981], ["O", "1a", 0.7312, 0.7498, 0.2353], ["O", "1a", 0.8069, 0.2504, 0.7001], ["O", "1a", 0.8076, 0.7491, 0.7367]], "relaxed_in": "r²SCAN", "starting_structure": "an ordered model of a disordered alloy, made by putting other elements into a structure from the Materials Project or the Crystallography Open Database and relaxing it with the learned potential PET-OMat"}, "values": {"host_band_gap_eV": 5.78, "stable_charges": null, "transition_levels": [{"charges": "+1/0", "above_valence_band_eV": 0.48, "below_conduction_band_eV": 5.3}, {"charges": "0/-2", "above_valence_band_eV": 2.33, "below_conduction_band_eV": 3.45}]}, "ground_state": {"method": "r²SCAN", "program": "our DFT code", "energy_above_hull_meV_per_atom": 20, "magnetic_order": "none"}, "repeats": [{"of": "the study of a defect in HSE06", "report": ["Where the record gives no value, any figure that this repeat has for it isn't a value either.", "Our DFT code repeated one HSE06 run for each charge that counts, on the structure that was picked from VASP's runs, with its own PAW files. Counting from the valence-band top, it has (+1/0) at 0.50 eV (0.48 eV); (0/−2) at 2.32 eV (2.33 eV). VASP's values are in brackets. The gap, the step from the supercell's k-point to the true valence-band top and the permittivity weren't repeated. Our DFT code's orbitals weren't examined, so VASP's runs decide which states count.", "The repeat doesn't remove any doubt that the notes give."], "run_times": {"this_calculation": ["Our DFT code, HSE06 single point, 6 runs (1 k-point): from 89 s (97 atoms) to 3.7 min (97 atoms, spin-polarised, charged cell) on 16 vCPUs (AMD EPYC), summing to 14 min.", "pydefect, finite-size charge corrections, 4 runs: 2 to 3 s each on 4 vCPUs (AMD EPYC), summing to 9 s.", "Our DFT code, r²SCAN single point with band energies (12 atoms, 128 k-points, bands at 26 k-points): 20 s on 4 vCPUs (AMD EPYC).", "Together these used 3.8 vCPU-hours."]}}], "notes_on_the_results": {"notes": ["VASP then ran HSE06 on five of the defect's structures and on the perfect cell, with the atoms held. Those are the states that were stable in r²SCAN or might become so, and the hybrid hasn't tested any other charge. The valence-band top is the perfect cell's highest level, moved by r²SCAN's step from its k-point to the true top, and the gap of 5.8 eV is HSE06's by our DFT code. These values leave out spin–orbit coupling, which narrows the ground state's gap by 0.03 eV.", "The study in r²SCAN has these doubts. A separate search, for the crystal's doping limits, found this defect lower, with a formation energy at the valence-band top of 12.63 eV at a charge of −3. So which charges are stable isn't settled, nor is any level or energy that this undercuts. The hybrid ran only on its structures, so a level beside a charge of −3 isn't settled here either.", "As the Fermi level rises through the gap, the defect's charge seems to go from +1 to 0, then −2. (+1/0) lies 0.48 eV above the valence-band top and 5.30 eV below the conduction-band bottom. (0/−2) lies 2.33 eV above the valence-band top and 3.45 eV below the conduction-band bottom. It takes more than one electron at once (negative U), and there the charge −1 lies 0.55 eV higher.", "Counting from the valence-band top, the study from r²SCAN's energies, in the same gap, has (+2/+1) at 0.09 eV; (+1/0) at 0.78 eV; (0/−2) at 2.22 eV.", "At a charge of −2, it has 2 Hf at 2.08 to 2.11 Å, 1 Zr at 2.10 Å and 5 O at 2.25 to 2.51 Å, and one O atom has moved 0.9 Å away from it. At a charge of 0, it has 1 O at 1.49 Å, and one O atom has moved 0.8 Å away from it. At a charge of +1, with one unpaired electron and 71% of the atoms' spin on three O, it has 1 O at 1.44 Å, and one O atom has moved 0.8 Å away from it.", "At a charge of +1, HSE06 leaves a force of 2.2 eV/Å, net of any in the perfect cell, on an atom, so that state might gain up to some tenths of an eV by relaxing.", "HSE06 often makes so wide a gap too narrow, by a few tenths of an eV or, in the widest, by over 2 eV, so levels may lie further from one edge or both than is given, and one just inside the true gap may be missed."]}, "run_times": {"this_property": ["Our DFT code, r²SCAN single point (12 atoms, 90 k-points): 11 s on 4 vCPUs (AMD EPYC).", "Our DFT code, HSE06 single point with band energies (12 atoms, 36 k-points, bands at 2 k-points): 37 s on 16 vCPUs (AMD EPYC).", "Our DFT code, r²SCAN single point with band energies (12 atoms, 128 k-points, bands at 4 k-points): 13 s on 4 vCPUs (AMD EPYC).", "Our DFT code, r²SCAN DFPT Γ-point phonons, permittivity and Born charges with their ground state (12 atoms, 90 k-points, 90-point k-mesh for the density and further k-points of its own for the field's response): 76 s on 16 vCPUs (Intel Xeon).", "pydefect, finite-size charge corrections, 19 runs: 2 to 3 s each on 4 vCPUs, summing to 45 s.", "Its runs, timed or not, include those on the perfect crystal, and the semilocal search for the defect's structures."]}}